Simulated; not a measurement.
{"formula": "ZnO", "space_group": "Fm-3m", "property": "surface energy and band edges", "of": {"face": "(1 0 0)", "termination": "ZnO, with ZnO at 2.13 Å beneath it as cut"}, "method": {"name": "r²SCAN on a slab, with HSE06 for the band edges that are marked so", "program": "dft", "known_error": "In our tests on ten faces, ionisation energies were on average 0.4 eV off in HSE06 and 0.8 in r²SCAN, and up to 1.1 and 1.7 too low (MgO), and seven faces' affinities 0.3 and 0.4 eV off on average, and up to 0.9 and 1.2; the surface energy is untested."}, "notes": ["The cut breaks 22.0 Zn–O (2.13 Å) bonds per nm², for the two new faces together.", "The slab is bare and stoichiometric. A learned potential (PET-OMat) chose its cut and starting positions, from which r²SCAN relaxed it, with its middle held. A reconstruction may have been missed.", "The remaining notes are on the crystal's structure and ground state.", "A real form can lie above another if it is made at high pressure or temperature. DFT can also misrank two forms, as r²SCAN puts rutile above anatase, and hcp Co above bcc.", "The gap of an oxide of Zn, Cd, In or tetravalent Sn in r²SCAN is often half the real one."], "caution": "The crystal's structure or ground state is in some doubt; see the notes after the results.", "structure": {"cell": {"a": 4.267}, "sites": [["Zn", "4a", 0, 0, 0], ["O", "4b", 0.5, 0.5, 0.5]], "relaxed_in": "r²SCAN", "starting_structure": "a calculated one from the Materials Project", "slab": {"atoms": 20, "thickness_A": 21.3, "surface_cell": {"a": 3.02, "b": 3.02, "gamma": 90.0}}}, "values": {"surface_energy_J_per_m2": 0.85, "ionisation_energy_eV": 5.31, "electron_affinity_eV": 3.74, "ionisation_energy_hse06_eV": 6.02, "electron_affinity_hse06_eV": 3.28, "gap_at_face_eV": 1.57, "tensile_surface_stress_averaged_over_directions_N_per_m": 4.1, "outer_atoms_move_out_from_slab_middle_A": {"Zn": -0.04, "O": 0.01}}, "measured": ["Measured on ZnO (hexagonal, P63mc): electron affinity 4.57 eV.", "Measured on ZnO (P63mc): electron affinity 4.45 eV.", "Measured on ZnO (P63mc): ionisation energy 7.82 eV (photoemission threshold).", "Measured on ZnO (P63mc): ionisation energy 8 eV (approximate)."], "ground_state": {"method": "r²SCAN", "program": "dft", "energy_above_hull_meV_per_atom": 103, "magnetic_order": "none"}, "notes_on_the_results": {"notes": ["The remaining notes are on the crystal's structure and ground state.", "The crystal lies 103 meV per atom above another structure of this formula, a measured one (COD 2300450) in space group P6_3mc."]}, "run_times": {"this_property": ["The learned potential PET-OMat, first guess at the structure, which DFT may not use (2 atoms): 10 s on 4 vCPUs (AMD EPYC).", "The learned potential PET-OMat, screening and relaxations of candidate slabs, 3 runs (at most 128 atoms): from 38 s (1 face) to 1.9 min (7 faces) on 16 vCPUs (AMD EPYC), summing to 3.8 min.", "r²SCAN relaxation in a fixed cell, 2 runs (36 k-points, cell with vacuum): 8 s (14 atoms, 4 steps) and 13 s (20 atoms, 2 steps) on 4 vCPUs (AMD EPYC).", "r²SCAN relaxation in a fixed cell, 6 runs (cell with vacuum): from 9 s (30 atoms, 16 k-points, 4 steps) to 39 s (84 atoms, 8 k-points, 5 steps) on 16 vCPUs (AMD EPYC), summing to 2.4 min.", "r²SCAN single point, 11 runs: from 5 s (2 atoms, 588 k-points) to 31 s (60 atoms, 6 k-points, cell with vacuum) on 4 vCPUs (AMD EPYC), summing to 2.3 min.", "r²SCAN single point, 5 runs (cell with vacuum): from 13 s (48 atoms, 16 k-points) to 28 s (84 atoms, 15 k-points) on 16 vCPUs (AMD EPYC), summing to 97 s.", "r²SCAN single point with band energies, 3 runs: from 4 s (2 atoms, 432 k-points, bands at 1 k-point) to 17 s (20 atoms, 49 k-points, bands at 28 k-points, cell with vacuum) on 4 vCPUs (AMD EPYC), summing to 25 s.", "r²SCAN single point with band energies, 3 runs (cell with vacuum): from 29 s (42 atoms, 25 k-points, bands at 43 k-points) to 55 s (84 atoms, 15 k-points, bands at 21 k-points) on 16 vCPUs (AMD EPYC), summing to 2.2 min.", "HSE06 single point with band energies (2 atoms, 432 k-points, bands at 1 k-point): 6 s on 16 vCPUs (AMD EPYC).", "HSE06 single point, 4 runs (cell with vacuum): from 17 s (14 atoms, 16 k-points) to 9.7 min (60 atoms, 6 k-points) on 16 vCPUs (AMD EPYC), summing to 20 min.", "Together these used 8.2 vCPU-hours.", "These runs were for 4 cuts of its faces together."]}}